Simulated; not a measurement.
{"formula": "Ni5FeO4(BO3)2", "space_group": "Pmc2_1", "property": "electric field gradients and quadrupole couplings", "method": {"name": "r²SCAN+U (U = 2.4 eV on Ni and 2.5 eV on Fe)", "program": "our DFT code", "known_error": "In our tests on 74 crystals, none a known magnet or with a U, 83 quadrupole couplings lay typically 10% from the measured ones, but small ones can be far off, and in four salts with nearly degenerate d orbitals Fe's Mössbauer splittings were mostly 1.6 to 3 times too large."}, "notes": ["The gradients are for atoms at rest. Vzz is the tensor's principal value of largest size. A coupling is the size of eQVzz/h, for the isotope's tabulated quadrupole moment Q (Stone, IAEA, INDC(NDS)-0833, 2021). A site's number counts its element's sites in the structure's order.", "The gradients are those of the magnetic state, whose order, uneven filling of the orbitals or slight distortion can give a site a gradient or an asymmetry that the structure's symmetry forbids. Where it makes a site's atoms differ, the largest is given. An NQR line leaves out the hyperfine field of that order, which would split it.", "The remaining notes are on the crystal's structure and ground state.", "In our tests on oxides, the gap in r²SCAN with a U missed measured ones by 0.5 eV on average, and was about as often too wide as too narrow.", "r²SCAN+U can choose the wrong magnetic order, or give one to a crystal that really has none."], "caution": "Some of these results are doubtful; see the notes after them.", "structure": {"cell": {"a": 2.973, "b": 9.149, "c": 12.262}, "sites": [["Ni", "2a", 0, 0.245, 0], ["Ni", "2a", 0, 0.2461, 0.281], ["Ni", "2a", 0, 0.2463, 0.562], ["Ni", "2b", 0.5, 0.0091, 0.1673], ["Ni", "2b", 0.5, 0.2469, 0.7816], ["Fe", "2b", 0.5, 0.4894, 0.3965], ["B", "2b", 0.5, 0.0262, 0.4206], ["B", "2b", 0.5, 0.4766, 0.1423], ["O", "2a", 0, 0.1289, 0.7016], ["O", "2a", 0, 0.1385, 0.1384], ["O", "2a", 0, 0.3575, 0.425], ["O", "2a", 0, 0.3622, 0.8578], ["O", "2b", 0.5, 0.1013, 0.3234], ["O", "2b", 0.5, 0.1001, 0.5179], ["O", "2b", 0.5, 0.125, 0.9217], ["O", "2b", 0.5, 0.3732, 0.641], ["O", "2b", 0.5, 0.3996, 0.0447], ["O", "2b", 0.5, 0.4, 0.2391]], "relaxed_in": "r²SCAN+U (U = 2.4 eV on Ni and 2.5 eV on Fe)", "starting_structure": "a guess, made by putting other elements into another crystal's structure, and relaxing or resizing it with learned potentials"}, "values": {"sites": {"Ni1": {"Vzz_1e21_V_per_m2": -5.41, "asymmetry": 0.05, "isotope": "61Ni", "quadrupole_coupling_size_MHz": 21.2, "highest_NQR_line_MHz": 10.6}, "Ni2": {"Vzz_1e21_V_per_m2": -4.09, "asymmetry": 0.03, "isotope": "61Ni", "quadrupole_coupling_size_MHz": 16.0, "highest_NQR_line_MHz": 8.0}, "Ni3": {"Vzz_1e21_V_per_m2": -5.85, "asymmetry": 0.0, "isotope": "61Ni", "quadrupole_coupling_size_MHz": 22.9, "highest_NQR_line_MHz": 11.5}, "Ni4": {"Vzz_1e21_V_per_m2": -4.63, "asymmetry": 0.21, "isotope": "61Ni", "quadrupole_coupling_size_MHz": 18.1, "highest_NQR_line_MHz": 9.13}, "Ni5": {"Vzz_1e21_V_per_m2": -1.84, "asymmetry": 0.04, "isotope": "61Ni", "quadrupole_coupling_size_MHz": 7.2, "highest_NQR_line_MHz": 3.6}, "Fe": {"Vzz_1e21_V_per_m2": 5.52, "asymmetry": 0.78}, "B1": {"Vzz_1e21_V_per_m2": 2.76, "asymmetry": 0.05, "Vzz_axis": "along a", "isotope": "11B", "quadrupole_coupling_size_MHz": 2.71, "highest_NQR_line_MHz": 1.36}, "B2": {"Vzz_1e21_V_per_m2": 2.69, "asymmetry": 0.09, "Vzz_axis": "along a", "isotope": "11B", "quadrupole_coupling_size_MHz": 2.64, "highest_NQR_line_MHz": 1.32}, "O1": {"Vzz_1e21_V_per_m2": -8.13, "asymmetry": 0.12, "isotope": "17O", "quadrupole_coupling_size_MHz": 5.03, "highest_NQR_line_MHz": 1.51}, "O2": {"Vzz_1e21_V_per_m2": -5.95, "asymmetry": 0.17, "isotope": "17O", "quadrupole_coupling_size_MHz": 3.68, "highest_NQR_line_MHz": 1.1}, "O3": {"Vzz_1e21_V_per_m2": 1.66, "asymmetry": 0.46, "isotope": "17O", "quadrupole_coupling_size_MHz": 1.03, "highest_NQR_line_MHz": 0.298}, "O4": {"Vzz_1e21_V_per_m2": 3.37, "asymmetry": 1.0, "isotope": "17O", "quadrupole_coupling_size_MHz": 2.08, "highest_NQR_line_MHz": 0.552}, "O5": {"Vzz_1e21_V_per_m2": 5.58, "asymmetry": 0.93, "isotope": "17O", "quadrupole_coupling_size_MHz": 3.45, "highest_NQR_line_MHz": 0.924}, "O6": {"Vzz_1e21_V_per_m2": 4.97, "asymmetry": 0.82, "isotope": "17O", "quadrupole_coupling_size_MHz": 3.08, "highest_NQR_line_MHz": 0.838}, "O7": {"Vzz_1e21_V_per_m2": 4.99, "asymmetry": 0.64, "isotope": "17O", "quadrupole_coupling_size_MHz": 3.09, "highest_NQR_line_MHz": 0.868}, "O8": {"Vzz_1e21_V_per_m2": 5.38, "asymmetry": 0.65, "isotope": "17O", "quadrupole_coupling_size_MHz": 3.33, "highest_NQR_line_MHz": 0.934}, "O9": {"Vzz_1e21_V_per_m2": 5.14, "asymmetry": 0.54, "isotope": "17O", "quadrupole_coupling_size_MHz": 3.18, "highest_NQR_line_MHz": 0.909}, "O10": {"Vzz_1e21_V_per_m2": 5.48, "asymmetry": 0.66, "isotope": "17O", "quadrupole_coupling_size_MHz": 3.39, "highest_NQR_line_MHz": 0.949}}}, "ground_state": {"method": "r²SCAN+U", "program": "our DFT code", "energy_above_hull_meV_per_atom": 0, "magnetic_order": "antiferromagnetic"}, "notes_on_the_results": {"notes": ["By Löwdin's projections, B1's p orbital along the axis of Vzz holds 0.53 electrons, and the two across it 0.64 each on average; B2's p orbital along the axis of Vzz holds 0.53 electrons, and the two across it 0.64 each on average. These counts move charge from anions to cations, so they compare only between sites with like neighbours, and to about 0.03 electron. In our tests an imbalance of under 0.2 electron followed the gradient poorly.", "The gradient at Ni1, Ni2, Ni3, Ni4 and Ni5 is less sure than the known error says. In our repeats of gradients over 0.3 × 10²¹ V/m² that passed our other checks, our DFT code's and VASP's sizes differed by over a quarter at 17 of 48 sites of Ni and 12 of 44 of Ir, against 4% of all others.", "Where the asymmetry is near 1, Vzz's sign and axis say little.", "The remaining notes are on the crystal's structure and ground state.", "The electrons with a U may settle in several states, and this is the lowest that a search found in this cell."]}, "run_times": {"this_property": ["Our DFT code, r²SCAN+U single point with electric field gradients (72 atoms, 56 k-points, spin-polarised): 10 min on 16 vCPUs (AMD EPYC).", "Our DFT code, r²SCAN+U single point (72 atoms, 56 k-points, spin-polarised): 12 min on 16 vCPUs (AMD EPYC).", "Together these used 6.0 vCPU-hours."]}}